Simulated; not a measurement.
{"formula": "Sr2In2Ge3", "space_group": "C2/m", "property": "orbital make-up of the electronic states", "method": {"name": "r²SCAN, with Löwdin's projections of the states", "program": "our DFT code", "known_error": "In our tests on 61 crystals, our DFT code and VASP agreed within 0.05 eV on a centre and 1 point on a share nine times in ten, but another choice of orbitals often changes a share by 10 to 60% of itself, and typically moves a centre by 0.1 eV, or by 0.3 for an early metal's d and 0.7 for a metal's p."}, "notes": ["Our DFT code projects the states on free atoms' orbitals, made orthogonal by Löwdin's method, and our own script averages over energy, so counts and shares are approximate.", "A shell's centre is the mean energy of the middle 80% of its filled states, over all its element's atoms, and its marks are the means around their 10% and 90% points. Its count includes its share of the bonds, so a formally empty shell has one too.", "Energies are from the Fermi level, and states are counted down to −17 eV. A shell may have gaps between its marks, so its centre is a mean and needn't be a level. Weight in a distant band can pull a mark far out, and the centre too.", "Densities of states are of both spins, and are converged to about 5%, except beside narrow peaks and in dips. Those at the Fermi level are averaged over about 0.1 eV, so beside a steep edge they take in its tail.", "The rest of the states lies in shells that aren't named, such as most elements' outer s, or in no orbital, as between the atoms. Most metals' empty p shells aren't projected on, so their neighbours' counts and shares take in part of that weight.", "The empty d shell of Sr is projected on for the shares, and not for the counts.", "The d shell of Sr is wide enough to take in part of the neighbours' states, so its weight at the Fermi level can be too high.", "These states are calculated without spin–orbit coupling, which would split In 5p."], "structure": {"cell": {"a": 17.093, "b": 4.42, "c": 12.711, "beta": 126.44}, "sites": [["Sr", "4i", 0.1116, 0, 0.4533], ["Sr", "4i", 0.2318, 0, 0.8342], ["In", "4i", 0.0914, 0, 0.1512], ["In", "4i", 0.4591, 0, 0.1951], ["Ge", "4i", 0.1187, 0, 0.9608], ["Ge", "4i", 0.3412, 0, 0.6943], ["Ge", "4i", 0.4267, 0, 0.3878]], "relaxed_in": "r²SCAN", "starting_structure": "a calculated one from the Alexandria database"}, "values": {"filled_shells": {"In 5s": {"electrons_per_atom": 1.1, "centre_eV": -5.77, "lower_mark_eV": -9.7, "upper_mark_eV": -2.8}, "In 5p": {"electrons_per_atom": 1.9, "centre_eV": -3.61, "lower_mark_eV": -8.8, "upper_mark_eV": -0.9}, "Ge 4s": {"electrons_per_atom": 1.5, "centre_eV": -7.89, "lower_mark_eV": -9.8, "upper_mark_eV": -3.7}, "Ge 4p": {"electrons_per_atom": 3.3, "centre_eV": -1.92, "lower_mark_eV": -5.1, "upper_mark_eV": -0.4}}, "states_at_the_fermi_level_per_eV_per_atom": 0.34, "mean_states_per_eV_per_atom_in_ranges_from_the_fermi_level": {"−1.5 to 0 eV": 0.58, "−0.3 to 0 eV": 0.41, "0 to 0.3 eV": 0.22, "0 to 1.5 eV": 0.21}, "shares_at_the_fermi_level_percent": {"Ge 4p": 67, "Sr 4d": 19, "In 5p": 9, "Ge 4s": 1, "In 5s": 1, "the rest": 3}, "states_at_the_fermi_level_per_eV_per_atom_of_its_element": {"Sr 4d": 0.22, "In 5s": 0.014, "In 5p": 0.11, "Ge 4s": 0.011, "Ge 4p": 0.53}}, "ground_state": {"method": "r²SCAN", "program": "our DFT code", "energy_above_hull_meV_per_atom": 31, "magnetic_order": "none"}, "notes_on_the_results": {"notes": ["Within 1.5 eV of the Fermi level the density of states, per eV and atom and averaged over about 0.1 eV, is highest (0.76) at −0.90 eV. It stays above half of that from −2.73 to −0.08 eV, which reaches beyond those 1.5 eV. Within 1.5 eV of the Fermi level it is lowest (0.081) at +0.60 eV."]}, "run_times": {"this_property": ["Our DFT code, r²SCAN single point with density of states, 2 runs (14 atoms, 9×9×9 k-mesh, 16×16×16 k-mesh for the density of states): 4.1 to 5.8 min each on 16 vCPUs (AMD EPYC).", "Of these, the runs added for the analysis of the shells (methods run: r²SCAN) used 93 vCPU-minutes.", "Of these, the runs added for the analysis of the Fermi level (methods run: r²SCAN) used 66 vCPU-minutes.", "A calculation may also rest on runs that weren't added for it."]}}